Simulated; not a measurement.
{"formula": "Ag3SbSe2S2", "space_group": "C2", "property": "point defect", "of": {"defect": "Se on S's site"}, "method": {"name": "r²SCAN+rVV10 supercell at one k-point, searched from several starting structures in PBEsol, corrected for its size, and set against HSE06's band edges", "program": "VASP 6.6.1, with our DFT code for the band edges and the permittivity, and pydefect 0.10.1 for the correction"}, "notes": ["Charges from +2 to −2 were calculated, in a supercell of 48 atoms whose images lie 10.7 Å apart. There, at one mean-value k-point, away from Γ, VASP relaxed 18 defect structures with PBEsol, and then, with r²SCAN+rVV10, the best at each charge that the defect held. A relaxation stops, often at its first step in the second functional, once it is predicted to gain under 4 meV more in the first or 8 meV in the second, and that gain is counted. One that runs out of steps may have up to 50 meV left. The size correction (after Kumagai and Oba) uses a static permittivity of 10.7 to 14.6 by axis.", "An electron that might trap itself beside it wasn't sought. Only the nearest neighbours are listed, so longer bonds may be left out.", "The remaining notes are on the crystal's structure and ground state.", "r²SCAN+rVV10 puts Cu's and Ag's filled d levels too high, so such a compound's gap is typically 0.6 to 1.1 eV too narrow, and can close."], "caution": "Some of these results are doubtful; see the notes after them.", "structure": {"cell": {"a": 12.639, "b": 5.698, "c": 6.149, "beta": 118.61}, "sites": [["Ag", "2a", 0, 0, 0], ["Ag", "4c", 0.2191, 0.3434, 0.2694], ["Sb", "2b", 0, 0.4438, 0.5], ["Se", "4c", 0.1435, 0.169, 0.8354], ["S", "4c", 0.1099, 0.6717, 0.3511]], "relaxed_in": "r²SCAN+rVV10", "starting_structure": "a calculated one from the Open Quantum Materials Database"}, "values": {"host_band_gap_eV": 1.08, "stable_charges": [0], "transition_levels": [], "formation_energy_with_fermi_level_at_valence_band_top_eV": {"+2": 0.69, "0": -0.01}, "formation_energy_with_fermi_level_in_mid_gap_eV": -0.01, "growth_for_these_energies": {"favours_the_defect": "most", "chemical_potentials_from_elements_at_0_K_eV": {"Se": -0.05, "S": -0.11}, "in_equilibrium_with": ["the phases into which the crystal would decompose, in its place", "solid AgSbSe₂ (structure by analogy)", "solid AgSbS₂ from the Materials Project"]}}, "ground_state": {"method": "r²SCAN+rVV10", "program": "our DFT code", "energy_above_hull_meV_per_atom": 42, "magnetic_order": "none"}, "notes_on_the_results": {"notes": ["Aligned by the mean electrostatic potential, HSE06's valence-band top lies 0.38 eV below r²SCAN+rVV10's, and its conduction-band bottom 0.17 eV above r²SCAN+rVV10's, whose gap is 0.53 eV with the supercell's settings. These values leave out spin–orbit coupling, which hardly changes the ground state's gap. Unless it is said below, a deep level stays put while those edges move, so its depth changes by that edge's shift.", "The defect is neutral at every Fermi level, with no level in the gap. No positive state was found to be stable in the gap (though the crossing (+2/0) lies only 0.35 eV inside the valence band).", "At a charge of 0, it has 1 Sb at 2.52 Å and 3 Ag at 2.60 to 2.76 Å, where S had 1 Sb at 2.38 Å and 3 Ag at 2.50 to 2.69 Å.", "At a charge of +2 it or the atoms near it can rearrange, but the best such structure that was found misses being stable by 0.70 eV where it comes nearest: it has 1 S at 2.22 Å and 1 Ag at 2.62 Å, where S had 1 Sb at 2.38 Å and 3 Ag at 2.50 to 2.69 Å (of which 2 Ag are now 2.93 to 3.94 Å away and 1 Sb is now 2.76 Å away), and lies 0.8 Å off the site, and one S atom has moved 0.9 Å towards the defect's site.", "These energies put the crystal 42 meV per atom above its competing phases of other formulas, so it is taken as level with them, which narrows the chemical potentials' range or fixes them.", "With the Fermi level at the valence-band top, the formation energy is 1.37 eV at a charge of +1 and 3.31 eV at −2. By these runs those charges are never stable, and in a larger cell the defect may not keep them.", "When neutral it costs about nothing, so it mixes freely with the host.", "The remaining notes are on the crystal's structure and ground state.", "The crystal's relaxation moved far from the starting structure."], "on_the_method": {"known_error": "This sort of defect wasn't checked systematically, but donors' levels deeper than 0.1 eV were 0.4 eV from measured ones on average, and anion vacancies' 0.6 eV; formation energies were 0.5 eV off for Schottky and Frenkel pairs, nearly all in halides, and a like calculation of neutral oxygen vacancies was 0.8 eV off."}}, "run_times": {"this_property": ["Our DFT code, r²SCAN single point, 2 runs (8 atoms): 22 s (200 k-points) and 46 s (48 k-points) on 4 vCPUs.", "Our DFT code, r²SCAN single point with band energies (8 atoms, 120 k-points, bands at 172 k-points): 19 s on 16 vCPUs (AMD EPYC).", "Our DFT code, r²SCAN single point with band energies (8 atoms, 120 k-points, bands at 5 k-points): 25 s on 4 vCPUs (AMD EPYC).", "Our DFT code, HSE06 single point with band energies (8 atoms, 75 k-points, bands at 2 k-points): 96 s on 16 vCPUs (AMD EPYC).", "Our DFT code, r²SCAN single point with band energies (8 atoms, 5×5×5 k-mesh, bands at 4 k-points): 16 s on 4 vCPUs (AMD EPYC).", "Our DFT code, r²SCAN DFPT Γ-point phonons, permittivity and Born charges with their ground state (8 atoms, 200 k-points, further k-points of its own for the field's response): 2.3 min on 16 vCPUs (AMD EPYC).", "pydefect, finite-size charge corrections, 17 runs: 2 to 3 s each on 4 vCPUs (AMD EPYC), summing to 37 s.", "Its runs, timed or not, include those on the perfect crystal, and any on an element, but not those behind its hull of competing phases."]}}